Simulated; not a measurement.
{"formula": "La2CoIr3Si4", "space_group": "P-4m2", "property": "relaxed structure and formation energy", "method": {"name": "r²SCAN", "program": "dft", "known_error": "On magnetic metals in our tests, it missed measured formation enthalpies by 0.08 eV per atom and volumes by 2% on average. Its competing phases and elements may have used one too. Put on one zero, their energies agreed within 0.13 meV per atom in nine of ten, but about one magnetic run in fifty ended in another state."}, "notes": ["A learned potential took the relaxation's first steps, and DFT finished it. No distortion of lower symmetry was looked for, except any that an order of spins or orbitals brings, so the crystal may be unstable against one.", "The values with spin–orbit coupling rest on a further run, with no atom moved and the spins started along c. All the others leave it out.", "The hull is built from a list of measured and predicted phases of these elements, in the same method. Most of those were relaxed by a learned potential and then loosely by DFT, which in a few left the potential's cell as it was.", "In our tests the cohesive energies of 22 transition metals missed by 0.4 eV per atom on average, and a compound carries its elements' errors in proportion.", "The states at the Fermi level are averaged over about 0.1 eV.", "A label such as Ir1 counts that element's sites, in the structure's order.", "The formation energy is relative to double hcp La, ferromagnetic fcc Co (lower in r²SCAN than its usual form), fcc Ir and diamond Si.", "Our list of phases has no other structure of this formula, so none was compared.", "r²SCAN puts the magnetic metals Cr, Fe and Co too low in energy beside many of their compounds, so one that has been made can seem unstable, most of all where that element is among its competing phases. In our tests, the formation energies of CoSb, Co₂P, Zr₂Co, HfCo₂, FeGe, FeSi and Cr₃Si lay about 0.1 to 0.2 eV per atom above measured ones, but those of Pt's alloys with Cr or Fe (CrPt₃, FePt, FePt₃ and Fe₃Pt) lay about as far below.", "r²SCAN can give a metal moments that are too large, or that the real one lacks, and can choose the wrong order."], "values": {"formation_energy_eV_per_atom": -1.007, "energy_above_hull_meV_per_atom": 0, "cohesive_energy_eV_per_atom": 6.27, "band_gap_eV": 0.0, "states_at_fermi_level_per_eV_per_atom": 0.37, "unenhanced_sommerfeld_coefficient_mJ_per_K2_per_mol_of_atoms": 0.86, "density_g_per_cm3": 9.79, "volume_Å3_per_atom": 17.39, "magnetic_order": "antiferromagnetic", "kind_of_order_is_decided_in_this_method": true, "net_moment_μB_per_formula_unit": 0.0, "formation_energy_with_spin_orbit_eV_per_atom": -0.998, "band_gap_with_spin_orbit_eV": 0.0, "states_at_fermi_level_with_spin_orbit_per_eV_per_atom": 0.38, "dimensions_of_bonding": 3, "is_polar": false, "nearest_neighbours_Å": {"Co–Si": 2.37, "Ir–Si": 2.37, "La–Si": 3.21}, "neighbours": {"La": "8 Si (4 at 3.21 and 4 at 3.22 Å), 2 Co at 3.24 Å and 6 Ir (2 at 3.24 and 4 at 3.33 Å) [1 more Si at 3.65 Å]", "Co": "4 Si at 2.37 Å, 4 Ir at 2.92 Å and 4 La at 3.24 Å", "Ir1": "4 Si at 2.37 Å, 4 Co at 2.92 Å and 4 La at 3.24 Å", "Ir2 and Ir3": "4 Si at 2.41 Å, 4 Ir at 2.92 Å and 4 La at 3.33 Å", "Si1": "4 Ir at 2.41 Å, 1 Si at 2.70 Å and 4 La at 3.22 Å [1 more La at 3.86 Å]", "Si2": "2 Co at 2.37 Å, 2 Ir at 2.37 Å, 1 Si at 2.70 Å and 4 La at 3.21 Å [1 more La at 3.65 Å]"}, "lowest_mixture_of_other_formulas": [{"formula": "LaIr2Si2", "space_group": "I4/mmm", "share_of_atoms": 0.667, "formation_energy_eV_per_atom": -1.125, "structure_is_from": "the Materials Project"}, {"formula": "La2Co3IrSi4", "space_group": "P-4m2", "share_of_atoms": 0.333, "formation_energy_eV_per_atom": -0.77, "structure_is_by_analogy": true}], "energy_above_that_mixture_meV_per_atom": 0}, "structure": {"cell": {"a": 4.127, "c": 10.213}, "sites": [["La", "2g", 0, 0.5, 0.2441], ["Co", "1a", 0, 0, 0], ["Ir", "1b", 0.5, 0.5, 0], ["Ir", "1c", 0.5, 0.5, 0.5], ["Ir", "1d", 0, 0, 0.5], ["Si", "2g", 0, 0.5, 0.622], ["Si", "2g", 0, 0.5, 0.8867]], "relaxed_in": "r²SCAN", "before_relaxation": {"source": "a guess, made by putting other elements into another crystal's structure, and relaxing or resizing it with learned potentials", "space_group": "P-4m2", "cell": {"a": 4.104, "c": 10.319}, "sites": [["La", "2g", 0, 0.5, 0.2446], ["Co", "1a", 0, 0, 0], ["Ir", "1b", 0.5, 0.5, 0], ["Ir", "1c", 0.5, 0.5, 0.5], ["Ir", "1d", 0, 0, 0.5], ["Si", "2g", 0, 0.5, 0.6224], ["Si", "2g", 0, 0.5, 0.8863]]}}, "notes_on_the_results": {"notes": ["The relaxed crystal is itself among the listed phases, one built by analogy with a form of Nd₂Fe₃CoSi₄."]}, "run_times": {"relaxation_and_ground_state": ["The learned potential PET-OMat, first guess at the structure, which DFT may not use (10 atoms): 7 s on 4 vCPUs (Intel Xeon).", "r²SCAN single point, 9 runs: from 11 s (10 atoms, 196 k-points, light settings) to 69 s (20 atoms, 98 k-points, spin-polarised, light settings) on 4 vCPUs (AMD EPYC), summing to 5.0 min.", "r²SCAN single point, 7 runs (spin-polarised): from 19 s (10 atoms, 576 k-points) to 97 s (40 atoms, 144 k-points) on 16 vCPUs (AMD EPYC), summing to 4.6 min.", "r²SCAN relaxation, 4 runs: from 13 s (10 atoms, 256 k-points, 5 steps) to 3.0 min (40 atoms, 144 k-points, spin-polarised, 4 steps) on 16 vCPUs (AMD EPYC), summing to 3.9 min.", "r²SCAN single point (20 atoms, 128 k-points, spin-polarised, light settings): 30 s on 16 vCPUs (AMD EPYC).", "r²SCAN single point with band energies (40 atoms, 144 k-points, bands at 48 k-points, spin-polarised): 3.4 min on 16 vCPUs (AMD EPYC).", "r²SCAN single point with density of states (40 atoms, 25 k-points, 200-point k-mesh for the density of states, spin-polarised): 71 s on 16 vCPUs (AMD EPYC).", "r²SCAN+SOC single point with density of states (40 atoms, 25 k-points, 200-point k-mesh for the density of states): 19 min on 16 vCPUs (AMD EPYC).", "Together these used 9.0 vCPU-hours."]}}